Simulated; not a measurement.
{"formula": "V3Ni", "space_group": "Pm-3n", "property": "relaxed structure and formation energy", "method": {"name": "r²SCAN", "program": "dft", "known_error": "On magnetic metals in our tests, it missed measured formation enthalpies by 0.08 eV per atom and volumes by 2% on average."}, "notes": ["A learned potential took the relaxation's first steps, and DFT finished it. No distortion of lower symmetry was looked for, except any that an order of spins or orbitals brings, so the crystal may be unstable against one.", "The hull is built from a list of measured and predicted phases of these elements, in the same method. Most of those were relaxed by a learned potential and then loosely by DFT, which in a few left the potential's cell as it was.", "In our tests the cohesive energies of 22 transition metals missed by 0.4 eV per atom on average, and a compound carries its elements' errors in proportion.", "The states at the Fermi level are averaged over about 0.1 eV.", "The formation energy is relative to bcc V and ferromagnetic fcc Ni."], "caution": "Some of these results are doubtful; see the notes after them.", "values": {"formation_energy_eV_per_atom": -0.17, "energy_above_hull_meV_per_atom": 0, "cohesive_energy_eV_per_atom": 4.84, "band_gap_eV": 0.0, "states_at_fermi_level_per_eV_per_atom": 0.96, "unenhanced_sommerfeld_coefficient_mJ_per_K2_per_mol_of_atoms": 2.27, "density_g_per_cm3": 7.03, "volume_Å3_per_atom": 12.49, "magnetic_order": "antiferromagnetic", "kind_of_order_is_decided_in_this_method": true, "net_moment_μB_per_formula_unit": 0.0, "dimensions_of_bonding": 3, "is_polar": false, "nearest_neighbours_Å": {"V–V": 2.32, "V–Ni": 2.59}, "neighbours": {"V": "10 V (2 at 2.32 and 8 at 2.84 Å) and 4 Ni at 2.59 Å", "Ni": "12 V at 2.59 Å [icosahedron]"}, "lowest_mixture_of_other_formulas": [{"formula": "V8Ni", "space_group": "I4/mmm", "share_of_atoms": 0.519, "formation_energy_eV_per_atom": -0.071, "structure_is_from": "Alexandria"}, {"formula": "V3Ni2", "space_group": "P2/m", "share_of_atoms": 0.481, "formation_energy_eV_per_atom": -0.192, "structure_is_from": "the Materials Project"}], "energy_above_that_mixture_meV_per_atom": -41}, "measured": ["Measured: band gap 0 eV (A15, a metal, no gap)."], "structure": {"cell": {"a": 4.641}, "sites": [["V", "6c", 0.25, 0, 0.5], ["Ni", "2a", 0, 0, 0]], "relaxed_in": "r²SCAN", "before_relaxation": {"source": "a calculated one from the Materials Project", "space_group": "Pm-3n", "cell": {"a": 4.64}, "sites": [["V", "6c", 0.25, 0, 0.5], ["Ni", "2a", 0, 0, 0]]}}, "notes_on_the_results": {"notes": ["Learned potentials relaxed some other structures of this formula and put them higher, and DFT didn't calculate them. The nearest is in space group Fm-3m, and is estimated to lie about 125 meV per atom higher.", "The relaxed crystal is itself among the listed phases, one from the Materials Project, and the Materials Project or the COD lists a sample in its space group.", "DFT often gives a metal weak moments that the real one lacks, so this one's may not be real."]}, "run_times": {"relaxation_and_ground_state": ["r²SCAN single point, 11 runs: from 2 s (8 atoms, 432 k-points, light settings) to 3.5 min (16 atoms, 250 k-points, spin-polarised, light settings) on 4 vCPUs (AMD EPYC), summing to 9.7 min.", "r²SCAN single point, 3 runs (spin-polarised): from 39 s (16 atoms, 250 k-points, light settings) to 74 s (16 atoms, 6×6×6 k-mesh, light settings) on 16 vCPUs, summing to 3.1 min.", "r²SCAN relaxation (8 atoms, 500 k-points, 4 steps): 10 s on 4 vCPUs (AMD EPYC).", "r²SCAN relaxation (8 atoms, 500 k-points, spin-polarised, 5 steps): 2.0 min on 16 vCPUs (AMD EPYC).", "r²SCAN single point with band energies (8 atoms, 864 k-points, bands at 329 k-points, spin-polarised): 2.4 min on 16 vCPUs (AMD EPYC).", "Together these used 2.6 vCPU-hours."]}}